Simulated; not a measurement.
{"material": "amorphous TiO₂", "defect": "Nb in place of Ti", "method": "These results are calculated by density functional theory, in the hybrid HSE06 unless a key names another functional. The film is modelled by 6 periodic cells, with no surface, which were chosen from 8 for a low energy and a wide gap. First the learned potential PET-MAD-S 1.6 quenched them from the melt at about 50 K/ps, with springs to keep hot anions from pairing. r²SCAN then aged each by keeping whichever of over 100 local disturbances lowered it, and r²SCAN+rVV10 relaxed it to zero stress. Plain r²SCAN then relaxed its atoms once more. Each site is a random Ti atom of a cell. The film only relaxes about the defect, and isn't melted or annealed with it, so an impurity that was there during growth may be bonded otherwise. Our plane-wave PAW DFT code relaxed each charge at fixed volume and spin, first in r²SCAN (500 eV) from distorted starts and from the neighbouring charges' structures, and then in HSE06 (450 eV) from the best of those, at Γ. Spin–orbit coupling and zero-point motion are left out. Charged cells have Kumagai and Oba's correction, and vertical levels that of Gake et al., both in our own code, with the film's dielectric constants from perturbation theory in r²SCAN, at Γ in one to three of its cells.", "known_error": "In our tests, mostly on vacancies, H and main-group guests in oxides and nitrides, a site's thermodynamic level in HSE06 moved by 0.05 eV in VASP at the same structures (root mean square), by 0.2 in a cell four times as large, and by 0.2 with 60% more starts, which moved a mean of six sites by 0.1. Most hardly moved, and a few by 1 eV or more. Those starts moved HSE06's vertical levels by 0.4 eV, and formation energies in both HSE06 and r²SCAN by 0.2, apart from two sites in Si₃N₄. Where we compared them, HSE06's gaps of such cells lay from about 1.5 eV under measured ones (SiO₂ and AlN) to about 1 over (Nb₂O₅), so whether a level near an edge is in a real film's gap isn't settled.", "check_against_measurements": "In HSE06, eleven vertical levels in amorphous oxides were 0.9 eV from measured absorption, photoemission and detrapping energies (root mean square), which misses our bar of 0.6, though an absorption also has the attraction that these leave out. The error in a change was 1.2 eV, against 2.1 for predicting none. HSE06's thermodynamic levels in two silicate glasses failed against redox potentials in melts: under 80% of pairs were in order, and changes were worse than predicting none. A melt compensates each charge and these cells don't, and the errors follow the defect's charge, by about 1 eV for each unit.", "definitions": "A level is the Fermi level at which two relaxed charges are equal in energy, whatever barrier lies between them. A vertical level keeps the atoms of its first charge, and has no attraction between electron and hole. Each method's edges are its own highest filled and lowest empty levels of the same cell with nothing added. They can be tail states, and they and the film's own traps can lie on the miscoordinated atoms that a fast quench leaves. U is the level at which a charge gains an electron less that at which it loses one. It is given only at sites where every carrier is on or beside the defect, and the spin on the Nb changes in both steps with no bond between anions made or broken, so its mean needn't be the difference of the mean levels. A carrier counts as spread if under about half of it lies in a sphere of 15 atoms' volume. So small a cell can't hold a shallow, hydrogen-like state. A state with no unpaired electron is spin-restricted. Each method has its own state of each charge, which is the lowest that it found, except that one with a spread carrier has to be 0.7 eV lower to count, and one with a carrier trapped elsewhere 0.5 eV. Charges that weren't tried can be lower, as the film itself can trap further carriers. A bond is any contact within 0.45 Å of the covalent radii's sum that no third atom bridges at over 80°. Formation energies have the Fermi level at the method's own valence edge, and exchange atoms with bcc Nb and ω-Ti. They leave out what the glass itself gained, where undoing the defect shows a gain. If the Nb held all the change, its formal valence would be the charge plus 4. An atom's spin or share is that in its Voronoi cell.", "charges_tried": ["+1", "0", "−1"], "site": "2 of 6", "place_angstrom": [3.88, 4.9, 8.06], "bonds_of_the_Ti_that_was_there_in_r2scan": "O at 1.84, O at 1.89, O at 1.96, O at 1.97, O at 1.98, O at 2.20 Å", "the_host_cells_atoms_by_number_of_bonds_in_r2scan": {"O": {"2": 16, "3": 46, "4": 10}, "Ti": {"5": 8, "6": 26, "7": 2}}, "structure_before_relaxing_made_from_the_r2scan_host": {"lattice_angstrom": [[10.793, -0.065, -0.27], [-0.067, 10.968, -0.284], [-0.276, -0.288, 10.715]], "positions_angstrom": {"O1": [7.68, 6.9, 1.8], "O2": [7.91, 8.21, 5.47], "O3": [10.62, 1.47, -0.19], "O4": [2.48, 8.18, 9.56], "O5": [7.06, 0.1, 5.81], "O6": [9.34, 9.24, 10.44], "O7": [0.48, 2.34, 2.52], "O8": [8.64, 2.74, 4.87], "O9": [9.69, 10.28, 5.7], "O10": [10.11, 0.92, 4.14], "O11": [2.57, 9.88, 7.36], "O12": [8.84, 8.46, 7.78], "O13": [8.07, 4.98, 10.7], "O14": [4.33, 8.24, 6.93], "O15": [4.32, 9.82, 9.29], "O16": [4.97, 2.05, 4.67], "O17": [9.86, 8.01, 3.84], "O18": [8.25, 10.81, 8.24], "O19": [2.88, 0.3, 4.16], "O20": [3.62, 3.24, 7.32], "O21": [2.43, 6.11, 8.13], "O22": [8.29, 9.58, 2.93], "O23": [10.29, 6.23, 5.7], "O24": [3.7, 8.66, 4.06], "O25": [3.19, 6.56, 1.28], "O26": [7.42, 1.4, 3.32], "O27": [0.3, 3.58, 5.52], "O28": [8.16, 3.48, 1.76], "O29": [2.38, 2.29, 10.95], "O30": [8.43, 4.74, 6.47], "O31": [6.6, 2.62, 6.76], "O32": [1.12, 6.57, 0.01], "O33": [5.7, 4.17, 8.3], "O34": [7.05, 7.51, 9.61], "O35": [1.03, 5.68, 3.93], "O36": [1.36, 1.11, 6.26], "O37": [6.39, 9.19, 7.71], "O38": [5.96, 7.65, 3.84], "O39": [5.81, 10.2, 2.46], "O40": [5.01, 2.38, 9.98], "O41": [9.69, 2.17, 7.36], "O42": [9.18, 0.67, 1.75], "O43": [7.97, 2.4, 9.58], "O44": [7.0, 10.34, -0.1], "O45": [4.77, 6.48, 9.31], "O46": [5.75, 0.61, 8.55], "O47": [2.72, 3.16, 4.46], "O48": [0.59, 8.34, 7.14], "O49": [8.39, 5.83, 3.86], "O50": [1.73, 4.38, 1.92], "O51": [5.93, 4.85, 0.42], "O52": [4.22, 0.58, 0.74], "O53": [0.42, 10.17, 2.49], "O54": [2.4, 7.18, 5.72], "O55": [1.58, -0.3, 0.36], "O56": [0.13, 0.1, 8.54], "O57": [4.55, 3.57, 2.22], "O58": [5.46, 7.79, 1.02], "O59": [10.3, 5.99, 1.4], "O60": [1.02, 9.45, 4.84], "O61": [9.71, 6.04, 8.53], "O62": [3.93, 5.65, 4.1], "O63": [3.25, 9.34, 1.69], "O64": [4.84, 5.87, 6.65], "O65": [3.21, 4.57, 9.9], "O66": [4.19, 0.79, 6.79], "O67": [9.92, 4.03, 3.16], "O68": [1.45, 7.81, 3.03], "O69": [10.62, 3.69, 10.07], "O70": [6.11, 4.32, 4.86], "O71": [7.11, 6.44, 7.26], "O72": [6.73, 1.64, 0.95], "Ti73": [6.8, 1.71, 5.08], "Ti74": [9.37, 1.26, 8.88], "Ti75": [3.12, 1.49, 5.43], "Ti76": [2.88, 6.72, -0.52], "Ti77": [1.0, 2.9, 0.78], "Ti78": [0.69, 7.38, 4.84], "Ti79": [9.46, 4.66, 4.98], "Ti80": [4.55, 10.14, 7.52], "Ti81": [5.34, 11.38, 10.14], "Ti82": [0.75, 10.3, 6.89], "Ti83": [4.17, 7.09, 5.09], "Ti84": [10.0, 9.93, 3.7], "Ti85": [7.85, 7.73, 3.62], "Ti86": [5.73, 7.37, 8.01], "Ti87": [4.15, 3.65, 0.41], "Ti88": [9.19, 2.19, 3.0], "Ti89": [4.51, 3.84, 3.96], "Ti90": [1.5, 6.31, 1.97], "Ti91": [8.02, 9.75, 6.44], "Ti92": [6.54, 4.63, 6.6], "Ti93": [3.15, 10.07, -0.01], "Ti94": [9.02, 6.75, 7.08], "Ti95": [10.62, 10.78, 0.53], "Ti96": [1.13, 3.84, 3.64], "Ti97": [7.22, 3.37, 0.14], "Ti98": [9.9, 5.3, 10.18], "Ti99": [4.94, 8.68, 2.54], "Ti100": [7.38, 0.04, 2.01], "Ti101": [5.18, 2.3, 7.91], "Ti102": [2.29, 7.95, 7.55], "Ti103": [6.54, 6.63, 0.21], "Ti104": [10.45, 1.89, 5.76], "Ti105": [2.18, 9.62, 3.31], "Ti106": [7.88, 9.18, 9.34], "Ti107": [8.73, 5.3, 2.02], "Nb108": [3.88, 4.9, 8.06]}}, "gap_in_hse06_ev": 4.27, "gap_in_r2scan_ev": 3.01, "levels": [{"charges": "+1/0", "above_valence_edge_in_hse06_ev": 3.62, "below_conduction_edge_in_hse06_ev": 0.65, "above_valence_edge_in_r2scan_ev": 2.92, "notes_on_hse06": ["Here a carrier lies mainly on the film's atoms beyond the defect's first neighbours at charge 0, in a trap that the film has anyway or that the defect made."]}, {"charges": "0/−1", "above_valence_edge_in_hse06_ev": 3.61, "below_conduction_edge_in_hse06_ev": 0.66, "above_valence_edge_in_r2scan_ev": 2.87, "notes_on_hse06": ["Here a carrier lies mainly on the film's atoms beyond the defect's first neighbours at charge 0 and −1, in a trap that the film has anyway or that the defect made."]}, {"charges": "+1/−1", "above_valence_edge_in_hse06_ev": 3.61, "below_conduction_edge_in_hse06_ev": 0.66, "above_valence_edge_in_r2scan_ev": 2.89, "notes_on_hse06": ["Here a carrier lies mainly on the film's atoms beyond the defect's first neighbours at charge −1, in a trap that the film has anyway or that the defect made."]}], "states_in_hse06": [{"charge": "+1", "unpaired_electrons": 0, "lowest_of_the_charges_tried_at_fermi_levels": "below 3.61 eV", "formation_energy_in_r2scan_ev": -1.06, "correction_included_in_hse06_ev": 0.14, "bonds_of_the_added_Nb": "O at 1.87, O at 1.90, O at 1.95, O at 2.01, O at 2.01, O at 2.15 Å", "unpaired_electrons_tried_in_either_method": [0], "starts": {"HSE06": 1, "r²SCAN": 7}, "largest_force_ev_per_angstrom": 0.022}, {"charge": "0", "unpaired_electrons": 1, "carriers": "some trapped elsewhere in the film", "formation_energy_in_r2scan_ev": 1.86, "bonds_of_the_added_Nb": "O at 1.85, O at 1.94, O at 1.95, O at 1.98, O at 1.99, O at 2.28 Å", "atoms_with_most_spin": [{"atom": "Ti101", "spin": 0.78, "from_the_added_atom_angstrom": 2.9, "bonds": "O at 1.91, O at 1.95, O at 2.05, O at 2.07, O at 2.12, O at 2.17 Å"}], "unpaired_electrons_tried_in_either_method": [1], "starts": {"HSE06": 1, "r²SCAN": 6}, "largest_force_ev_per_angstrom": 0.026, "relaxed_positions_of_atoms_that_moved_over_0.15_angstrom": {"O20": [3.5, 3.25, 7.16], "O48": [0.59, 8.41, 7.29], "Ti83": [4.02, 7.1, 5.14]}}, {"charge": "−1", "unpaired_electrons": 2, "carriers": "some trapped elsewhere in the film", "lowest_of_the_charges_tried_at_fermi_levels": "above 3.61 eV", "formation_energy_in_r2scan_ev": 4.72, "correction_included_in_hse06_ev": -0.07, "bonds_of_the_added_Nb": "O at 1.84, O at 1.93, O at 1.95, O at 1.98, O at 1.98, O at 2.27 Å", "atoms_with_most_spin": [{"atom": "Ti101", "spin": 0.78, "from_the_added_atom_angstrom": 2.9, "bonds": "O at 1.91, O at 1.94, O at 2.05, O at 2.07, O at 2.12, O at 2.17 Å"}, {"atom": "Ti88", "spin": 0.74, "from_the_added_atom_angstrom": 7.7, "bonds": "O at 2.02, O at 2.03, O at 2.04, O at 2.04, O at 2.08, O at 2.10, O at 2.19 Å"}], "other_minima": [{"uncorrected_energy_over_this_in_hse06_ev": 0.3, "unpaired_electrons": 0}, {"uncorrected_energy_over_this_in_hse06_ev": 0.32, "unpaired_electrons": 2}, {"uncorrected_energy_over_this_in_hse06_ev": 0.62, "unpaired_electrons": 0, "carriers": "on or beside the defect"}], "unpaired_electrons_tried_in_either_method": [0, 2], "starts": {"HSE06": 4, "r²SCAN": 12}, "largest_force_ev_per_angstrom": 0.03, "relaxed_positions_of_atoms_that_moved_over_0.15_angstrom": {"O20": [3.48, 3.25, 7.16], "O48": [0.59, 8.42, 7.3]}}]}